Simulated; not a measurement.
{"formula": "Sr2Pt6GeSi", "space_group": "C2/m", "property": "plasma frequency and Fermi velocity", "method": {"name": "r²SCAN", "program": "The DFT code and BoltzTraP2 26.3.1", "known_error": "In our tests on 28 metals, its plasma frequencies missed the measured ones by 13% in the median and were mostly too high, most of all in the magnets Fe and FeSn, at 1.7 and 2.6 times the measured."}, "notes": ["BoltzTraP2 interpolated the bands from 768 irreducible k-points. The sums over the Fermi surface are at 300 K, without spin–orbit coupling. The plasma frequency is Drude's, unscreened. All electrons are taken to have one mean free path λ, which isn't calculated. Correlations that make electrons heavier are left out."], "values": {"plasma_frequency_eV": 3.53, "rms_fermi_velocity_1e5_m_per_s": 6.14, "resistivity_times_mean_free_path_1e-16_ohm_m2": 25.5, "lowest_plasma_frequency_eV": 3.19, "highest_plasma_frequency_eV": 3.72, "resistivity_times_mean_free_path_along_best_axis_1e-16_ohm_m2": 22.1, "resistivity_times_mean_free_path_along_worst_axis_1e-16_ohm_m2": 34.1}, "structure": {"cell": {"a": 12.022, "b": 5.602, "c": 8.044, "beta": 130.76}, "sites": [["Sr", "4i", 0.2541, 0, 0.8067], ["Pt", "4i", 0.2516, 0, 0.3649], ["Pt", "8j", 0.0262, 0.2491, 0.2835], ["Ge", "2a", 0, 0, 0], ["Si", "2d", 0, 0.5, 0.5]], "relaxed_in": "r²SCAN", "starting_structure": "a calculated one from the Alexandria database"}, "ground_state": {"method": "r²SCAN", "program": "dft", "energy_above_hull_meV_per_atom": 64, "magnetic_order": "none"}, "notes_on_the_results": {"notes": ["The plasma frequency is 3.72 eV along b, 3.66 at 6° from the normal to the bc plane and 3.19 at 6° from c, with a root mean square of 3.53. On their own k-mesh, these sums have 0.26 states per eV and atom at the Fermi level.", "The resistivity times λ is 22.1 × 10⁻¹⁶ Ω m² at 3° from the normal to the bc plane, 23.1 along b and 34.1 at 3° from c, with a harmonic mean of 25.5."]}, "run_times": {"this_property": ["r²SCAN single point with band energies, 5 runs (10 atoms, 245 k-points): from 15 s (bands at 106 k-points) to 31 s (bands at 768 k-points) on 16 vCPUs (AMD EPYC), summing to 1.7 min.", "BoltzTraP2, band interpolation and Boltzmann transport, 3 runs (10 atoms): from 4 s (3 bands, 106 irreducible k-points) to 7 s (3 bands, 768 irreducible k-points) on 4 vCPUs (AMD EPYC), summing to 17 s.", "Together these used 28 vCPU-minutes."]}}